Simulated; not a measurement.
{"formula": "UZr2F11", "space_group": "Ibam", "property": "effective masses", "method": {"name": "r²SCAN+U without spin–orbit coupling or phonons, as the bare bands' conductivity masses, averaged over each edge's carriers at 300 K", "program": "The DFT code and BoltzTraP2 26.3.1"}, "notes": ["A carrier's mass is the harmonic mean over directions.", "The distance to the next band is the least at one k-point, among the states within 0.1 eV of the edge.", "The moments are held in their order, which a real crystal may have lost at 300 K. Another order, even of nearly the same energy, can halve or double a heavy mass.", "Values are capped at 50 mₑ. A heavier mass is only rough, and the interpolation's noise can make it far too light.", "These masses can depend strongly on the U, and with the same U two codes differed by a quarter in one of our tests. Real carriers in such a crystal may hop as small polarons, which are left out.", "In reality an actinide's 5f bands are much changed by spin–orbit coupling and by correlation, which are left out, so the figures for any edge that is made of them are only a rough guide.", "Coordinates of k are in the reciprocal axes of the conventional cell.", "The remaining notes are on the crystal's structure and ground state.", "The ground state's moments on uranium are the spins alone, without the orbital moments that spin–orbit coupling brings. The real moments on uranium, and their order, may be quite different, or they may vanish.", "In our tests on UO₂, CeO₂ and CeF₃, the gap in r²SCAN+U was about 1 to 3 eV too narrow (against the measured gaps in Chen and Kaltsoyannis, J. Phys. Chem. C 126, 11426, 2022; Lukens et al., Chemical Science, 2023; and Itoh et al., Journal of Luminescence, 2009).", "With spin–orbit coupling a gap in r²SCAN+U is usually too narrow, so it needn't be nearer the real one than the gap without.", "r²SCAN+U can choose the wrong magnetic order, or give one to a crystal that really has none."], "caution": "Some of these results are doubtful; see the notes after them.", "structure": {"cell": {"a": 7.821, "b": 10.147, "c": 11.07}, "sites": [["U", "4a", 0, 0, 0.25], ["Zr", "8j", 0.1319, 0.3197, 0], ["F", "4d", 0.5, 0, 0], ["F", "8j", 0.1303, 0.7202, 0], ["F", "16k", 0.1032, 0.1875, 0.1365], ["F", "16k", 0.2372, 0.0763, 0.3719]], "relaxed_in": "r²SCAN+U (U = 1 eV on uranium)", "starting_structure": "a calculated one from the Alexandria database"}, "values": {"electron_mass_mₑ": 3.3, "electron_masses_by_direction_mₑ": {"along a": 2.0, "along b": 2.5, "along c": "over 50"}, "electron_density_of_states_mass_mₑ": 5.2, "effective_density_of_conduction_states_at_300_K_per_cm3": 3e+20, "conduction_bottom_at": "zone-boundary point k = (0, 0, 1)", "distance_to_the_next_conduction_band_of_its_spin_eV": 0.07, "hole_mass_mₑ": "over 50", "hole_masses_by_direction_mₑ": {"along b": "over 50", "along c": "over 50", "along a": "over 50"}, "hole_density_of_states_mass_mₑ": 41, "effective_density_of_valence_states_at_300_K_per_cm3": 6.5e+21, "valence_top_at": "Γ", "distance_to_the_next_valence_band_of_its_spin_eV": 0.0}, "ground_state": {"method": "r²SCAN+U", "program": "dft", "energy_above_hull_meV_per_atom": 13, "magnetic_order": "antiferromagnetic", "kind_of_order_is_decided_in_this_method": false}, "notes_on_the_results": {"notes": ["Electrons, whose edge lies at the zone-boundary point k = (0, 0, 1): 2.03 mₑ along a, 2.52 along b and 130 along c, with a harmonic mean of 3.34. Their density-of-states mass, with all bands and valleys, is 5.24 mₑ. At the edge's own wavevector, the next band of its spin lies 0.33 eV higher. Among the states within 0.1 eV of the edge, that vertical distance falls to about 0.07 eV.", "The valence band comes within 0.02 eV of its top at the zone-boundary point k = (0, 0, 1) too.", "Holes, whose edge lies at Γ: 240 mₑ along b, 300 along c and 400 along a, with a harmonic mean of 300. Their band comes within 0.02 eV of that edge at the zone-boundary point k = (0, 0, 1), where the gap counts as direct. Their density-of-states mass, with all bands and valleys, is 40.7 mₑ. At the edge's own wavevector, the next band of its spin lies 0.02 eV lower. Among the states within 0.1 eV of the edge, that vertical distance falls to zero.", "HSE06 puts a band edge in another valley, so the masses may differ from these.", "The remaining notes are on the crystal's structure and ground state.", "The magnetic order is undecided, since the lowest states are too close to rank with confidence."], "on_the_method": {"known_error": "We have no test on magnets or on bands as narrow as its electrons' and holes', whose masses depend strongly on the functional and the U, and whose real carriers often hop as small polarons."}}, "run_times": {"this_property": ["r²SCAN+U single point with band energies, 7 runs (28 atoms, 96 k-points, spin-polarised): from 46 s (bands at 30 k-points) to 12 min (bands at 320 k-points) on 16 vCPUs, summing to 32 min.", "BoltzTraP2, band interpolation and Boltzmann transport (28 atoms, 14 bands, 372 irreducible k-points): 15 s on 4 vCPUs (AMD EPYC).", "Together these used 8.7 vCPU-hours."]}}